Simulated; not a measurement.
{"formula": "LaMnSbO", "space_group": "P4/nmm", "property": "phonon spectrum", "method": {"name": "harmonic phonons by finite displacements in r²SCAN", "program": "The DFT code for the forces and phonopy 4.13 for the interpolation, with our own scripts for the force constants and sums", "known_error": "In our tests of r²SCAN on magnetic insulators, mostly with a U, the highest optical frequency at Γ, without any longitudinal shift, was typically 1% from the measured one and at worst 35% (17 crystals), and the entropy, which lacks the spins' part, up to 22% too low (4)."}, "notes": ["The force constants are from frozen waves at 6 distinct wavevectors, on a superlattice that is at least 8 Å across.", "The LO–TO splitting is from Born charges and ε∞ found by perturbation theory with PBEsol+U, on the crystal as relaxed in PBEsol+U, with a U of 3.9 eV on Mn, so the longitudinal modes and the highest frequency are less sure than the rest.", "The optical frequencies at Γ are without the shift of the longitudinal modes.", "On a superlattice under 10 Å across the displacements may be off by 5% or more, since it has few of the long waves on which they rest.", "The sums over the modes are given whether or not the crystal survives to each temperature, and leave out anharmonicity, thermal expansion and the spins' part.", "An instability between the calculated wavevectors could be missed, as could a weak one to a uniform strain.", "The Debye temperature is that of a Debye spectrum with the same mean frequency, and can lie far from the usual one, which rests on the sound waves.", "The dispersion's lines are in the reciprocal axes of the conventional cell, and run from Γ up to the wave that doubles the primitive cell. A point with * is interpolated, which is least sure for the lowest branches, and can make a real mode imaginary. At ζ = 0 the longitudinal modes have their shift for that direction. On a superlattice under 10 Å across, a low mode with * can be off by half or more, as one was in our test of HfVGe.", "The values leave out spin–orbit coupling.", "The remaining notes are on the crystal's structure and ground state.", "r²SCAN can choose the wrong magnetic order, or give one to a crystal that really has none."], "caution": "The crystal's structure or ground state is in some doubt; see the notes after the results.", "structure": {"origin_choice": 2, "cell": {"a": 4.246, "c": 9.614}, "sites": [["La", "2c", 0.25, 0.25, 0.3812], ["Mn", "2a", 0.75, 0.25, 0], ["Sb", "2c", 0.25, 0.25, 0.8221], ["O", "2b", 0.75, 0.25, 0.5]], "relaxed_in": "r²SCAN", "starting_structure": "a calculated one from the Materials Project"}, "values": {"has_imaginary_modes": false, "highest_frequency_cm-1": 493, "optical_frequencies_at_gamma_cm-1": [61, 61, 77, 83, 83, 121, 121, 138, 166, 174, 184, 184, 197, 197, 225, 274, 274, 295, 381, 381, 394], "highest_longitudinal_frequency_at_gamma_cm-1": 485, "frequencies_at_zone_boundary_cm-1": {"Z": [36, 36, 41, 41, 59, 60, 89, 89, 120, 120, 145, 166, 173, 184, 184, 197, 197, 231, 274, 274, 294, 381, 381, 493], "X": [65, 65, 70, 70, 87, 87, 102, 102, 122, 122, 172, 172, 178, 178, 188, 188, 209, 209, 304, 304, 329, 329, 421, 421], "R": [69, 69, 70, 70, 80, 80, 102, 102, 124, 124, 172, 172, 179, 179, 188, 188, 209, 209, 301, 301, 329, 329, 424, 424], "M": [69, 69, 94, 94, 103, 103, 116, 116, 125, 125, 151, 151, 190, 190, 198, 198, 216, 216, 265, 265, 270, 270, 479, 479], "A": [70, 70, 94, 94, 103, 103, 116, 116, 126, 126, 151, 151, 189, 189, 198, 198, 216, 216, 265, 265, 271, 271, 478, 478]}, "dispersion_cm-1": {"(ζ, 0, 0)": {"ζ = 0": [0, 0, 0, 61, 68, 77, 83, 83, 121, 121, 138, 166, 174, 184, 191, 197, 197, 225, 274, 295, 349, 381, 381, 394], "ζ = 1/8*": [22, 26, 42, 65, 68, 73, 82, 91, 120, 132, 139, 164, 170, 184, 194, 196, 196, 223, 278, 293, 363, 372, 377, 395], "ζ = 1/4*": [44, 47, 62, 65, 76, 80, 88, 102, 117, 139, 152, 164, 164, 185, 192, 194, 200, 219, 290, 293, 344, 366, 390, 406], "ζ = 3/8*": [60, 61, 69, 69, 76, 90, 96, 111, 113, 131, 167, 168, 169, 186, 186, 191, 205, 214, 296, 308, 319, 349, 412, 418], "ζ = 1/2": [65, 65, 70, 70, 87, 87, 102, 102, 122, 122, 172, 172, 178, 178, 188, 188, 209, 209, 304, 304, 329, 329, 421, 421]}, "(ζ, ζ, 0)": {"ζ = 0": [0, 0, 0, 61, 68, 77, 83, 83, 121, 121, 138, 166, 174, 184, 191, 197, 197, 225, 274, 295, 349, 381, 381, 394], "ζ = 1/8*": [29, 34, 55, 63, 65, 85, 88, 90, 128, 134, 139, 161, 168, 188, 192, 196, 198, 222, 260, 308, 362, 368, 376, 403], "ζ = 1/4*": [49, 59, 63, 77, 78, 94, 99, 115, 134, 135, 154, 161, 171, 180, 191, 199, 204, 215, 249, 312, 320, 332, 427, 435], "ζ = 3/8*": [64, 67, 82, 89, 94, 95, 115, 119, 128, 129, 150, 161, 187, 189, 191, 194, 213, 215, 250, 285, 288, 294, 465, 466], "ζ = 1/2": [69, 69, 94, 94, 103, 103, 116, 116, 125, 125, 151, 151, 190, 190, 198, 198, 216, 216, 265, 265, 270, 270, 479, 479]}, "(0, 0, ζ)": {"ζ = 0": [0, 0, 0, 61, 61, 83, 83, 91, 121, 121, 138, 166, 174, 184, 184, 197, 197, 232, 274, 274, 295, 381, 381, 485], "ζ = 1/8*": [10, 10, 16, 59, 59, 84, 84, 88, 121, 121, 139, 166, 174, 184, 184, 197, 197, 232, 274, 274, 295, 381, 381, 486], "ζ = 1/4*": [20, 20, 31, 54, 54, 81, 86, 86, 121, 121, 142, 166, 174, 184, 184, 197, 197, 231, 274, 274, 294, 381, 381, 489], "ζ = 3/8*": [29, 29, 46, 47, 47, 71, 88, 88, 120, 120, 144, 166, 174, 184, 184, 197, 197, 231, 274, 274, 294, 381, 381, 492], "ζ = 1/2": [36, 36, 41, 41, 59, 60, 89, 89, 120, 120, 145, 166, 173, 184, 184, 197, 197, 231, 274, 274, 294, 381, 381, 493]}}, "density_of_states": {"bin_width_cm-1": 25, "percent_of_modes": [0, 2, 13, 12, 9, 6, 10, 15, 7, 0, 3, 4, 5, 2, 2, 1, 3, 2, 2, 0]}, "mean_frequency_cm-1": 186, "mean_frequency_by_element_cm-1": {"La": 124, "Mn": 164, "Sb": 114, "O": 340}, "debye_temperature_of_the_mean_frequency_K": 356, "widest_gap_cm-1": 15, "branch_groups": [{"branches": 18, "range_cm-1": [0, 232], "kinetic_energy_percent": {"Mn": 33, "Sb": 33, "La": 32}}, {"branches": 6, "range_cm-1": [247, 493], "kinetic_energy_percent": {"O": 97}}], "zero_point_energy_meV_per_atom": 34.5, "vibrational_free_energy_meV_per_atom": {"50 K": 34, "100 K": 30, "200 K": 11, "298 K": -19, "600 K": -152, "1000 K": -387}, "vibrational_entropy_J_per_K_mol_atoms": {"50 K": 4.0, "100 K": 11.8, "200 K": 24.4, "298 K": 33.3, "600 K": 49.9, "1000 K": 62.5}, "isochoric_heat_capacity_J_per_K_mol_atoms": {"50 K": 7.5, "100 K": 15.0, "200 K": 21.0, "298 K": 22.9, "600 K": 24.4, "1000 K": 24.7}, "isochoric_specific_heat_at_298_K_J_per_g_K": 0.277, "mean_on_site_force_constant_N_per_m": {"La": 153, "Mn": 95, "Sb": 114, "O": 115}, "rms_displacement_along_one_axis_at_298_K_Å": {"La": 0.084, "Mn": 0.1, "Sb": 0.094, "O": 0.089}, "rms_displacement_along_one_axis_at_0_K_Å": {"La": 0.035, "Mn": 0.048, "Sb": 0.039, "O": 0.059}, "rms_displacement_by_axis_at_298_K_Å": {"La": {"c": 0.094, "perpendicular to c": 0.078}, "Mn": {"c": 0.106, "perpendicular to c": 0.097}, "Sb": {"c": 0.09, "perpendicular to c": 0.096}, "O": {"c": 0.102, "perpendicular to c": 0.083}}}, "ground_state": {"method": "r²SCAN", "program": "dft", "energy_above_hull_meV_per_atom": 0, "magnetic_order": "antiferromagnetic"}, "notes_on_the_results": {"notes": ["The zone's boundary is listed only where a wave doubles the cell. The softest mode there has 81% of its kinetic energy on La, and moves the atoms mostly perpendicular to c.", "The forces are those of its calculated antiferromagnetic order at 0 K.", "The remaining notes are on the crystal's structure and ground state.", "Without a U, the gap in r²SCAN of a compound with moments on an open d shell can be several times too narrow."]}, "run_times": {"this_property": ["r²SCAN single point (8 atoms, 512 k-points, spin-polarised): 66 s on 4 vCPUs (AMD EPYC).", "r²SCAN single point, 23 runs (spin-polarised): from 49 s (8 atoms, 512 k-points) to 3.1 min (16 atoms, 256 k-points) on 16 vCPUs (AMD EPYC), summing to 40 min.", "PBEsol+U single point, 3 runs (8 atoms, spin-polarised): from 14 s (64 k-points) to 24 s (256 k-points) on 4 vCPUs (AMD EPYC), summing to 57 s.", "PBEsol+U relaxation (8 atoms, 100 k-points, spin-polarised, 6 steps): 25 s on 4 vCPUs (AMD EPYC).", "PBEsol+U single point with band energies, 2 runs (8 atoms, 216 k-points, spin-polarised): 17 s (bands at 13 k-points) and 30 s (bands at 91 k-points) on 4 vCPUs (AMD EPYC).", "PBEsol+U DFPT permittivity and Born charges with their ground state (8 atoms, 128 k-points, 128-point k-mesh for the field's response in a reduced basis, 1,176-point k-mesh for the sum of the electric susceptibility, spin-polarised): 2.7 min on 16 vCPUs (AMD EPYC).", "phonopy, phonon spectrum and thermal properties from given force constants (8 atoms): 2 s on 4 vCPUs (Intel Xeon).", "phonopy, phonon density of states from given force constants (8 atoms): 2 s on 4 vCPUs (Intel Xeon).", "phonopy, phonon dispersion from given force constants (8 atoms): 2 s on 4 vCPUs (Intel Xeon).", "Together these used 12 vCPU-hours."]}}